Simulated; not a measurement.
{"material": "amorphous SiO₂/largely crystalline HfO₂ with an oxide layer of 75% Ta and 25% In", "family": "dipole layers between amorphous silica and largely crystalline hafnia", "design": {"dopant": "In", "codopant": "Ta", "share": 75}, "added_cations_1e14_per_cm2": {"In": 1.81, "Ta": 5.44}, "method": "Learned potentials made this structure. NEP89 quenched the two films, and PET-MAD relaxed them, and then, with every mass set to 25 u, melted the middle of the stack at 5000 K, held it at 3200 K for 4.5 ps, cooled it to 1400 K in 9 ps and then to 100 K, and relaxed it. r²SCAN at 500 eV (PAW, Γ point, dipole correction) then relaxed it for up to 12 steps, towards 0.12 eV/Å. Atoms tagged 0 stayed where the potentials put them, and those tagged 2 moved as one body. The undoped stacks' and crystalline oxides' values were calculated beforehand in the DFT code, with the same PAW files. A threshold shift is the vacuum step of a blank, which is the same stack with a layer of HfO₂, less this stack's.", "check_against_measurements": "This method missed its check: for six elements, differences between mean shifts were 0.32 V off, where 0.25 was allowed and predicting no change gives 0.44. That supports a large change's direction, and not its size. The other quantities are unchecked. No measured shift was compared for In.", "limits": "There is no silicon channel, gate metal or fixed charge, and the layer was put at the interface by hand. The potentials have no explicit long-range electrostatics. PET-MAD's energies favour large dipoles more than r²SCAN's do, so it probably exaggerates differences between layers. The slab's free faces can set its gap. The melt's height is fixed by an assumed volume for each oxide, which the added thickness mostly repeats.", "note": "This is one small glass. Its step scatters from glass to glass by 0.6 to 1.2 V, depending on the layer, so only the mean of many is a prediction. A state's shares are as the DFT code divides it among the atoms, and another division would give other shares.", "zero_of_the_shifts": "The blank only adds HfO₂ to HfO₂, which should shift nothing, yet its vacuum step lies 0.26 ± 0.05 V from that of the stack with no layer, for an unknown cause. So the zero of these shifts is unsure by about that much, and those from the blank were mostly more negative than the measured ones. This layer's mean shift is negative from the blank and positive from the stack with no layer, so the calculation doesn't show which way it moves a threshold.", "threshold_shift_of_all_cells_V": {"mean": -0.148, "standard_error": 0.063, "cells": 125, "mean_from_the_stack_with_no_layer": 0.108}, "r2SCAN": {"vacuum_step_hafnia_less_silica_eV": -0.432, "slab_gap_eV": 2.983, "highest_filled_state_shares": {"Si": 0.0, "O": 0.93, "Hf": 0.06, "Ta": 0.01, "In": 0.0}, "lowest_empty_state_shares": {"Si": 0.05, "O": 0.38, "Hf": 0.0, "Ta": 0.57, "In": 0.0}, "threshold_shift_V": -1.347, "largest_force_left_eV_per_angstrom": 0.357, "dopants": {"In": {"effective_coordination_number": 4.7, "oxygen_bond_angstrom": 2.153, "share_of_its_oxygens_on_Si": 0.3, "share_of_its_oxygens_on_Hf": 0.5}, "Ta": {"effective_coordination_number": 4.72, "oxygen_bond_angstrom": 1.917, "share_of_its_oxygens_on_Si": 0.4, "share_of_its_oxygens_on_Hf": 0.36}}, "Si_O_Si_bridges": 42, "oxygens_on_one_Si": 12, "O_O_bonds": 0}, "structure_from_the_learned_potentials": {"cell_angstrom": [10.5, 10.5, 30.0], "elements": "Si O O Si O O O O O O O O O O Si O O O O Si O Si O Si O O O Si O O Si O Si Si O O O O O Si O O Si Si Si Si Si O O O O O O Si Si O O O Si Si Si Si O O O O O O Si Si O O O O O Hf O O Hf Hf O O O Hf Hf O Hf O Hf O O Hf O O O O O O O O O O Hf Hf O Hf O Hf Hf Hf O O Hf O O O O O O O O Hf O O O O O O Hf O O Hf O Hf Hf O Hf O Hf Hf Hf O O O Ta Ta O O O O In O O O O O Ta Ta Ta O In O O O Ta O O O O O", "tags": "01100000110010110111111101010010011001101110101111100110110000110000011012222112121222122211122222122121112111112111221112112121122211112221212211111111111111111111111111", "positions_angstrom": [[5.218, 5.362, 8.144], [5.747, 8.461, 15.041], [8.1, 3.693, 9.499], [4.324, 3.213, 6.256], [1.137, 1.319, 6.071], [6.629, 0.207, 6.274], [0.399, 10.289, 8.225], [4.559, 6.758, 7.585], [2.601, 4.684, 9.797], [3.71, 1.788, 10.948], [2.836, 3.386, 5.614], [2.194, 7.564, 6.801], [1.384, 4.196, 14.716], [7.838, 1.337, 8.391], [1.366, 3.701, 9.322], [7.745, 2.602, 13.548], [4.456, 1.588, 6.384], [0.667, 8.417, 10.373], [9.493, 5.086, 14.181], [0.664, 8.125, 14.705], [5.602, 5.232, 9.71], [4.925, 9.374, 9.352], [4.996, 10.055, 10.818], [7.609, 1.274, 12.612], [0.028, 6.51, 5.653], [1.469, 6.222, 11.603], [10.154, 7.907, 7.806], [0.159, 5.086, 15.338], [5.563, 3.87, 5.379], [4.366, 4.037, 7.678], [2.337, 2.362, 11.471], [4.326, 9.26, 6.433], [7.028, 4.199, 6.081], [9.042, 4.978, 9.192], [9.542, 6.96, 12.128], [3.38, 8.829, 8.797], [7.637, 2.713, 6.29], [6.212, 8.364, 9.116], [5.918, 1.309, 12.498], [1.472, 2.885, 6.35], [4.074, 6.113, 11.643], [6.752, 7.412, 11.315], [7.581, 7.822, 9.924], [0.607, 7.782, 6.483], [2.728, 5.291, 11.325], [0.201, 0.11, 6.604], [0.527, 7.52, 11.762], [8.251, 1.507, 11.116], [1.809, 1.566, 12.749], [7.62, 6.884, 14.04], [2.214, 10.248, 19.058], [1.792, 2.91, 7.942], [9.182, 0.542, 6.293], [8.665, 5.998, 13.112], [7.615, 2.168, 9.756], [9.522, 5.233, 7.702], [6.024, 2.117, 10.049], [1.252, 2.422, 10.321], [10.381, 8.952, 9.038], [7.81, 1.194, 6.789], [5.103, 0.162, 6.826], [3.623, 8.076, 7.372], [0.03, 4.548, 9.735], [0.977, 8.287, 13.088], [5.194, 0.178, 8.433], [0.514, 9.245, 5.769], [6.644, 5.122, 7.376], [0.252, 3.848, 5.877], [9.777, 5.136, 6.115], [5.171, 1.172, 11.053], [2.587, 3.858, 12.188], [8.309, 4.967, 5.394], [0.689, 6.611, 15.362], [5.493, 8.524, 22.796], [5.494, 5.804, 22.612], [1.997, 7.059, 24.193], [1.996, 5.805, 22.612], [3.692, 1.956, 20.322], [8.876, 5.968, 20.423], [5.491, 1.804, 24.185], [7.216, 9.91, 20.922], [3.742, 0.51, 24.55], [2.179, 8.63, 15.158], [7.242, 9.641, 23.082], [0.244, 4.396, 23.099], [1.991, 3.279, 22.803], [1.95, 0.996, 20.62], [7.24, 2.951, 24.619], [8.99, 1.804, 24.187], [8.993, 3.282, 22.806], [3.611, 5.536, 18.879], [5.491, 0.726, 17.123], [3.739, 4.468, 21.033], [7.242, 8.205, 24.615], [1.987, 0.555, 22.598], [8.997, 5.81, 22.618], [8.99, 0.557, 22.599], [1.995, 8.526, 22.795], [1.7, 3.966, 19.086], [0.241, 2.95, 24.621], [5.492, 0.553, 22.597], [9.443, 7.413, 19.214], [3.743, 4.394, 23.092], [7.314, 3.264, 19.422], [0.225, 5.198, 20.907], [3.55, 8.615, 19.507], [3.745, 8.207, 24.614], [2.166, 5.746, 20.366], [5.351, 5.778, 20.365], [2.062, 0.43, 17.013], [3.952, 10.222, 16.241], [5.308, 9.725, 18.926], [5.494, 7.057, 24.194], [1.665, 1.33, 15.286], [3.784, 9.977, 21.031], [6.892, 7.016, 19.932], [7.24, 0.509, 24.554], [3.746, 5.762, 24.566], [4.104, 2.825, 14.455], [0.766, 9.445, 17.206], [8.909, 4.551, 19.017], [3.744, 9.642, 23.078], [7.206, 4.67, 20.98], [3.95, 7.179, 20.794], [7.244, 5.762, 24.572], [7.295, 1.935, 20.895], [8.994, 8.528, 22.804], [0.27, 9.971, 20.895], [5.597, 0.597, 20.495], [5.494, 3.278, 22.8], [0.251, 5.763, 24.575], [1.99, 1.804, 24.186], [7.071, 9.946, 16.895], [3.782, 3.439, 18.902], [0.235, 8.924, 19.009], [4.434, 6.419, 15.513], [0.245, 9.644, 23.08], [0.238, 0.509, 24.555], [8.996, 7.06, 24.2], [9.0, 0.778, 20.439], [7.243, 4.396, 23.097], [0.769, 1.84, 17.662], [3.741, 2.951, 24.615], [0.248, 8.206, 24.614], [2.299, 2.652, 14.247], [6.352, 6.558, 15.481], [10.351, 4.367, 16.77], [8.868, 2.12, 18.747], [5.668, 4.294, 18.9], [5.972, 1.763, 18.776], [7.858, 9.456, 15.05], [8.065, 10.429, 13.295], [8.263, 6.355, 9.574], [3.606, 1.972, 17.506], [0.265, 2.054, 20.362], [3.734, 7.993, 17.585], [6.074, 3.167, 14.298], [5.984, 5.631, 11.489], [3.898, 8.274, 15.806], [9.768, 8.779, 15.042], [7.353, 8.607, 18.645], [7.09, 7.072, 17.034], [8.966, 9.957, 18.96], [6.18, 1.824, 15.648], [10.49, 3.292, 18.441], [8.774, 8.924, 9.663], [6.552, 4.615, 15.361], [5.516, 4.273, 12.752], [1.699, 7.608, 19.637], [7.782, 5.115, 12.092]]}, "structure_after_r2SCAN": {"cell_angstrom": [10.5, 10.5, 30.0], "elements": "Si O O Si O O O O O O O O O O Si O O O O Si O Si O Si O O O Si O O Si O Si Si O O O O O Si O O Si Si Si Si Si O O O O O O Si Si O O O Si Si Si Si O O O O O O Si Si O O O O O Hf O O Hf Hf O O O Hf Hf O Hf O Hf O O Hf O O O O O O O O O O Hf Hf O Hf O Hf Hf Hf O O Hf O O O O O O O O Hf O O O O O O Hf O O Hf O Hf Hf O Hf O Hf Hf Hf O O O Ta Ta O O O O In O O O O O Ta Ta Ta O In O O O Ta O O O O O", "tags": "01100000110010110111111101010010011001101110101111100110110000110000011012222112121222122211122222122121112111112111221112112121122211112221212211111111111111111111111111", "positions_angstrom": [[5.218, 5.362, 8.144], [6.08, 9.133, 15.208], [8.059, 3.731, 9.501], [4.324, 3.213, 6.256], [1.137, 1.319, 6.071], [6.629, 0.207, 6.274], [0.399, 10.289, 8.225], [4.559, 6.758, 7.585], [2.59, 4.871, 9.753], [3.828, 1.766, 11.302], [2.836, 3.386, 5.614], [2.194, 7.564, 6.801], [1.665, 4.873, 14.653], [7.838, 1.337, 8.391], [1.445, 3.735, 9.343], [7.832, 2.92, 13.357], [4.456, 1.588, 6.384], [0.693, 8.538, 10.383], [9.691, 5.663, 14.47], [1.086, 8.708, 14.728], [5.622, 5.344, 9.7], [4.931, 9.378, 9.352], [4.988, 10.032, 10.822], [7.769, 1.468, 12.611], [0.028, 6.51, 5.653], [1.551, 6.434, 11.633], [10.154, 7.907, 7.806], [0.504, 5.72, 15.449], [5.563, 3.87, 5.379], [4.366, 4.037, 7.678], [2.485, 2.507, 11.648], [4.326, 9.26, 6.433], [7.028, 4.199, 6.081], [9.063, 4.968, 9.2], [9.652, 7.221, 12.243], [3.38, 8.829, 8.797], [7.637, 2.713, 6.29], [6.226, 8.372, 9.081], [6.141, 1.157, 12.517], [1.472, 2.885, 6.35], [4.148, 6.316, 11.634], [6.85, 7.567, 11.323], [7.602, 7.862, 9.907], [0.607, 7.782, 6.483], [2.783, 5.498, 11.273], [0.201, 0.11, 6.604], [0.633, 7.754, 11.839], [8.354, 1.598, 11.069], [1.92, 2.003, 13.047], [8.039, 7.687, 14.382], [2.763, 11.188, 19.302], [1.792, 2.91, 7.942], [9.182, 0.542, 6.293], [8.768, 6.546, 13.442], [7.611, 2.183, 9.752], [9.522, 5.233, 7.702], [6.03, 2.067, 10.085], [1.503, 2.509, 10.403], [10.381, 8.952, 9.038], [7.81, 1.194, 6.789], [5.103, 0.162, 6.826], [3.623, 8.076, 7.372], [0.04, 4.479, 9.736], [1.181, 8.602, 13.077], [5.194, 0.178, 8.433], [0.514, 9.245, 5.769], [6.644, 5.122, 7.376], [0.252, 3.848, 5.877], [9.777, 5.136, 6.115], [5.271, 1.115, 11.167], [2.771, 4.095, 12.148], [8.309, 4.967, 5.394], [1.037, 7.234, 15.451], [6.085, 9.548, 23.003], [6.086, 6.829, 22.819], [2.588, 8.083, 24.4], [2.587, 6.83, 22.819], [4.267, 2.939, 20.476], [9.461, 6.922, 20.63], [6.083, 2.828, 24.392], [7.804, 10.899, 21.119], [4.333, 1.535, 24.757], [2.614, 9.233, 15.071], [7.834, 10.666, 23.289], [0.835, 5.421, 23.306], [2.582, 4.303, 23.01], [2.522, 1.985, 20.83], [7.832, 3.975, 24.826], [9.582, 2.828, 24.394], [9.585, 4.306, 23.013], [4.248, 6.544, 19.112], [6.042, 1.548, 17.288], [4.322, 5.444, 21.237], [7.834, 9.23, 24.822], [2.578, 1.58, 22.805], [9.589, 6.834, 22.825], [9.582, 1.581, 22.806], [2.587, 9.55, 23.002], [2.283, 5.006, 19.275], [0.833, 3.975, 24.828], [6.083, 1.577, 22.804], [10.009, 8.351, 19.376], [4.335, 5.418, 23.299], [7.904, 4.201, 19.62], [0.809, 6.164, 21.131], [4.112, 9.578, 19.743], [4.336, 9.232, 24.821], [2.749, 6.729, 20.592], [5.925, 6.736, 20.567], [2.673, 1.344, 17.278], [4.45, 11.058, 16.363], [5.861, 10.629, 19.1], [6.086, 8.082, 24.401], [2.073, 2.201, 15.596], [4.378, 10.977, 21.228], [7.488, 7.974, 20.13], [7.832, 1.533, 24.761], [4.338, 6.786, 24.774], [4.439, 3.548, 14.517], [1.402, 10.333, 17.399], [9.515, 5.49, 19.239], [4.336, 10.666, 23.285], [7.794, 5.651, 21.168], [4.553, 8.157, 21.018], [7.836, 6.787, 24.779], [7.866, 2.923, 21.108], [9.586, 9.553, 23.011], [0.838, 10.977, 21.089], [6.188, 1.556, 20.672], [6.085, 4.302, 23.007], [0.843, 6.787, 24.782], [2.582, 2.828, 24.393], [7.588, 10.658, 16.988], [4.319, 4.418, 19.08], [0.819, 9.872, 19.205], [4.711, 7.202, 15.901], [0.837, 10.668, 23.287], [0.83, 1.533, 24.762], [9.588, 8.085, 24.407], [9.568, 1.72, 20.645], [7.835, 5.42, 23.304], [1.475, 2.764, 18.032], [4.333, 3.976, 24.822], [0.84, 9.231, 24.821], [2.608, 3.314, 14.307], [6.611, 7.275, 15.74], [10.853, 5.068, 16.925], [9.476, 3.044, 18.965], [6.219, 5.151, 19.126], [6.714, 2.57, 18.898], [8.341, 9.93, 15.182], [8.494, 10.819, 13.401], [8.302, 6.341, 9.672], [4.28, 2.826, 17.733], [0.848, 3.077, 20.613], [4.055, 8.963, 17.794], [6.405, 3.81, 14.283], [5.997, 5.789, 11.494], [4.244, 9.098, 15.999], [10.335, 9.539, 15.21], [7.935, 9.506, 18.809], [7.41, 7.744, 17.268], [9.537, 10.895, 19.153], [6.596, 2.602, 15.697], [11.078, 4.202, 18.707], [8.789, 8.944, 9.62], [6.713, 5.371, 15.27], [5.662, 4.208, 12.404], [2.254, 8.578, 19.913], [7.608, 5.62, 12.771]]}, "run_times": ["melt and quench of 2 cells with the learned potential PET-MAD, 64 runs (170 atoms): 2,376 to 5,275 s each on 4 vCPUs (AMD EPYC, Intel Xeon).", "r²SCAN relaxation, 128 runs (170 atoms): 103 to 959 s each on 16 vCPUs (AMD EPYC, Intel Xeon).", "HSE06 single point, 4 runs (170 atoms): 453 to 756 s each on 16 vCPUs (AMD EPYC, Intel Xeon)."]}